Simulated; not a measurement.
{"formula": "Cs4PaU3O12", "space_group": "Im-3m", "property": "refractive index and optical absorption", "method": {"name": "r²SCAN+U by independent particles, moved to HSE06's gap, without excitons, local fields, phonons or spin–orbit coupling", "program": "dft", "known_error": "We have no test on magnets, and in our tests on 54 other crystals with direct gaps over 1.2 eV, it missed the refractive index measured below the gap by 3% on average."}, "notes": ["Spin–orbit coupling, which is left out, splits a partly filled f shell, and may change the gap and this spectrum markedly.", "The onsets share the error of HSE06's gap. We have no test on such magnets, and in our tests on four magnetic dioxides of actinides HSE06 missed the measured gap by 0.3 eV on average.", "The remaining notes are on the crystal's structure and ground state.", "Few compounds of Pa have been made, so a missing competing phase is likelier than usual.", "The ground state's moments on uranium are the spins alone, without the orbital moments that spin–orbit coupling brings. The real moments on uranium, and their order, may be quite different, or they may vanish.", "In our tests on UO₂, CeO₂ and CeF₃, the gap in r²SCAN+U was about 1 to 3 eV too narrow (against the measured gaps in Chen and Kaltsoyannis, J. Phys. Chem. C 126, 11426, 2022; Lukens et al., Chemical Science, 2023; and Itoh et al., Journal of Luminescence, 2009).", "With spin–orbit coupling a gap in r²SCAN+U is usually too narrow, so it needn't be nearer the real one than the gap without.", "r²SCAN+U can choose the wrong magnetic order, or give one to a crystal that really has none."], "caution": "The crystal's structure or ground state is in some doubt; see the notes after the results.", "values": {"refractive_index_at_long_wavelengths": 2.09, "electronic_permittivity": 4.35, "refractive_index_at_589_nm": 2.14, "abbe_number": 28, "onset_of_direct_absorption_at_1_per_μm_eV": 4.72, "onset_above_band_gap_eV": 0.93, "onset_of_direct_absorption_at_10_per_μm_eV": 4.8, "direct_absorption_at_589_nm_per_μm": 0, "efficiency_of_an_ideal_solar_cell_0.5_μm_thick_by_direct_absorption_percent": 0.0}, "structure": {"cell": {"a": 8.8}, "sites": [["Cs", "8c", 0.25, 0.25, 0.25], ["Pa", "2a", 0, 0, 0], ["U", "6b", 0, 0.5, 0.5], ["O", "12d", 0.25, 0, 0.5], ["O", "12e", 0.2513, 0, 0]], "relaxed_in": "r²SCAN+U (U = 1 eV on uranium)", "starting_structure": "a calculated one from the Alexandria database"}, "ground_state": {"method": "r²SCAN+U", "program": "dft", "energy_above_hull_meV_per_atom": 1, "magnetic_order": "antiferromagnetic"}, "notes_on_the_results": {"notes": ["Every transition is moved up by 1.35 eV, which makes the least direct gap 3.80 eV, as in HSE06. That is also its band gap, to within 0.02 eV. The calculated cell, of 40 atoms, is nearly 8 copies of a smaller one, whose bands it folds together, so the least direct gap here may be an indirect gap of that smaller cell.", "The transition across r²SCAN+U's least direct gap is forbidden or nearly so: its Kane energy 2|p|²/m is under 0.01 eV. The first transition at that point whose mean Kane energy is 1 eV or more lies 0.93 eV higher.", "Direct absorption that is under 1 per μm, but can still matter in a thick piece, begins at the least direct gap of 3.80 eV.", "Up to 11 eV, the mean ε₂, smoothed by 0.1 eV, has peaks of 4.2 at 5.2 eV, 6.0 at 6.8 eV and 4.3 at 8.2 eV.", "In a magnet one shift for all transitions is crude, and those within an ion's own shell, which colour many such crystals, are missing. With Pa and uranium, spin–orbit coupling could lower the edge by anything from almost nothing to about 1.2 eV, and no value from this spectrum is corrected for that. If p, d or f levels of Pa and uranium form a band edge, spin–orbit coupling mixes them, which can brighten a weak or forbidden transition, though not one that parity forbids. r²SCAN+U misplaces the f levels of Pa and uranium, so the transitions from or to them are unreliable.", "The remaining notes are on the crystal's structure and ground state.", "The ground state's band edges weren't searched for again with spin–orbit coupling, so its gap with that may be too wide."]}, "run_times": {"this_property": ["HSE06 single point with band energies, 2 runs (40 atoms, 3×3×3 k-mesh, bands at 3 k-points, spin-polarised): 7.8 to 9.7 min each on 32 vCPUs (Intel Xeon).", "PBEsol+U single point, 2 runs (40 atoms, 4 k-points, spin-polarised): 40 to 42 s each on 4 vCPUs (Intel Xeon).", "PBEsol+U search for the lowest filling of the orbitals (40 atoms, 4 k-points, spin-polarised, light settings): 3.2 min on 4 vCPUs (Intel Xeon).", "r²SCAN+U single point with independent-particle optics, 2 runs (40 atoms, 54 k-points, spin-polarised): 53 s (1 k-point for the optics, 156 empty bands) and 2.0 h (233 empty bands, k·p interpolation between the k-points) on 16 vCPUs (Intel Xeon).", "Together these used 42 vCPU-hours."]}}